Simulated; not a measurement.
{"formula": "Ag2Sn", "space_group": "C2/m", "property": "orbital make-up of the electronic states", "method": {"name": "r²SCAN, with Löwdin's projections of the states", "program": "our DFT code", "known_error": "In our tests on 61 crystals, our DFT code and VASP agreed within 0.05 eV on a centre and 1 point on a share nine times in ten, but another choice of orbitals often changes a share by 10 to 60% of itself, and typically moves a centre by 0.1 eV, or by 0.3 for an early metal's d and 0.7 for a metal's p."}, "notes": ["Our DFT code projects the states on free atoms' orbitals, made orthogonal by Löwdin's method, and our own script averages over energy, so counts and shares are approximate.", "A shell's centre is the mean energy of the middle 80% of its filled states, over all its element's atoms, and its marks are the means around their 10% and 90% points. Its count includes its share of the bonds, so a formally empty shell has one too.", "Energies are from the Fermi level, and states are counted down to −12 eV, or −17 for Sn 5s and Sn 5p. A shell may have gaps between its marks, so its centre is a mean and needn't be a level. Weight in a distant band can pull a mark far out, and the centre too.", "Densities of states are of both spins, and are converged to about 5%, except beside narrow peaks and in dips. Those at the Fermi level are averaged over about 0.1 eV, so beside a steep edge they take in its tail.", "The rest of the states lies in shells that aren't named, such as most elements' outer s, or in no orbital, as between the atoms. Most metals' empty p shells aren't projected on, so their neighbours' counts and shares take in part of that weight.", "These states are calculated without spin–orbit coupling, which would split Sn 5p.", "The remaining notes are on the crystal's structure and ground state.", "r²SCAN puts grey tin, the reference for Sn, about 0.1 eV per atom too far below white tin, the metal (against the real difference in Mehl et al., arXiv:2010.07168). So a metal's formation energy can be about 0.1 eV too high for each Sn atom, as our fit to measured intermetallics also finds, with a wide scatter. That changes its energy above the hull only where elemental Sn is a competing phase."], "values": {"filled_shells": {"Ag 4d": {"electrons_per_atom": 9.8, "centre_eV": -5.11, "lower_mark_eV": -6.1, "upper_mark_eV": -4.0}, "Sn 5s": {"electrons_per_atom": 1.7, "centre_eV": -7.25, "lower_mark_eV": -9.9, "upper_mark_eV": -1.6}, "Sn 5p": {"electrons_per_atom": 3.0, "centre_eV": -3.4, "lower_mark_eV": -6.8, "upper_mark_eV": -0.6}}, "states_at_the_fermi_level_per_eV_per_atom": 0.3, "mean_states_per_eV_per_atom_in_ranges_from_the_fermi_level": {"−1.5 to 0 eV": 0.32, "−0.3 to 0 eV": 0.3, "0 to 0.3 eV": 0.31, "0 to 1.5 eV": 0.31}, "shares_at_the_fermi_level_percent": {"Sn 5p": 54, "Ag 4d": 11, "Sn 5s": 8, "the rest": 26}, "states_at_the_fermi_level_per_eV_per_atom_of_its_element": {"Ag 4d": 0.051, "Sn 5s": 0.076, "Sn 5p": 0.49}}, "structure": {"cell": {"a": 9.39, "b": 4.225, "c": 6.377, "beta": 109.58}, "sites": [["Ag", "2a", 0, 0, 0], ["Ag", "2c", 0, 0, 0.5], ["Ag", "4i", 0.3332, 0, 0.1642], ["Sn", "4i", 0.3366, 0, 0.69]], "relaxed_in": "r²SCAN", "starting_structure": "a calculated one from the Alexandria database"}, "ground_state": {"method": "r²SCAN", "program": "our DFT code", "energy_above_hull_meV_per_atom": 87, "magnetic_order": "none"}, "notes_on_the_results": {"notes": ["Within 1.5 eV of the Fermi level the density of states, per eV and atom and averaged over about 0.1 eV, is highest (0.36) at the lower end of that range. Within 1.5 eV of the Fermi level it is lowest (0.28) at +0.50 eV."]}, "run_times": {"this_property": ["Our DFT code, r²SCAN single point with density of states (6 atoms, 486 k-points, 3,179-point k-mesh for the density of states): 41 s on 16 vCPUs (Intel Xeon)."]}}